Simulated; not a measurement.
{"material": "amorphous Ta₅₇Nb₂₅Ti₁₈ oxide", "family": "optical oxide films and glasses", "design": {"base": "Ta", "second": "Nb", "second_percent": 25, "third": "Ti", "third_percent": 18, "fourth": null, "fourth_percent": 0}, "nominal_atomic_percent": {"Nb": 7.33, "O": 70.67, "Ta": 16.72, "Ti": 5.28}, "method": "The learned potential PET-MAD-S 1.6 cooled 6 melts of about 100 atoms (starting temperature 3900 to 4500 K) at 86 to 99 K/ps, with its pressure corrected to DFT's, to 45% of their starting temperature, and then to 300 K in a few ps. r²SCAN+rVV10 then relaxed each glass's atoms and volume at 0 K. Springs kept the hot anions from pairing. So fast a quench leaves more disorder than a real glass has, and the composition may really crystallise or unmix. VASP then calculated the cells in r²SCAN+rVV10 at one k-point, without spin. A cell counts as relaxed if no force is over 0.15 eV/Å. A learned potential proposes how the ions follow a strain or a field, and directions in which it slides are pinned. That can leave one cell's modulus a fifth too high. The moduli are Voigt's averages, an upper bound. Neighbours are counted within 1.32 times the cation's usual distance to its three nearest anions, and their means are over the cations. The mean bond length averages each kind of bond's median. The formation energy is from the elements' crystals and molecules, whose runs had their own cutoff and k-meshes, with no correction. The electrons' responses are plain r²SCAN's. The spectrum is of independent electrons on a finer mesh, with the empty bands raised by HSE06's shift. Tauc's line is fitted where α is 30,000 to 200,000 per cm, and no gap is given where it ends well below the cells' lowest transitions. The index is at 633 nm, from ε∞ in a finite field, with that spectrum's dispersion.", "check_against_measurements": {"summary": "Against measurements on dense films and bulk glasses of oxides and oxynitrides, this method's mean error, and its root-mean-square error in a change, were: density 1% low and 5% (45 cases); Young's modulus 18% low and 21% (29 cases); index 1% high and 3% (34 cases); dielectric constant κ 3% low and 37% (76 cases); Tauc gap 13% low and 23% (31 cases, and 1 with no value). Over amorphous materials of all sorts, they were 1% high and 2% for 50 bond lengths, and 1% high and 13% for 53 coordination numbers. No formation energy or thermal conductivity was compared.", "properties": {"density": {"bar": "met", "least_change_taken_as_resolved": "12%"}, "Young's modulus": {"bar": "missed, with an error in a change of 21% (23% among films), against a bar of 11% and 64% for predicting no change", "least_change_taken_as_resolved": "26%"}, "refractive index": {"bar": "missed, with an error in a change of 4.1% among films, against a bar of 3.5% and 19% for predicting no change", "least_change_taken_as_resolved": "7%"}, "dielectric constant κ": {"bar": "missed, with an error in a change of 37% (45% among films), against a bar of 15% and 90% for predicting no change", "least_change_taken_as_resolved": "57%"}, "Tauc gap": {"bar": "missed, with an error in a change of 23%, against a bar of 9% and 39% for predicting no change", "least_change_taken_as_resolved": "26%"}, "mean bond length": {"bar": "missed, with an error in a change of 2.7% among films, against a bar of 2% and 22% for predicting no change", "least_change_taken_as_resolved": "4%"}, "mean coordination number": {"bar": "missed, with an error in a change of 13% (15% among films), against a bar of 10% and 69% for predicting no change", "least_change_taken_as_resolved": "17%"}}}, "density_g_per_cm3": {"mean": 5.993, "standard_error": 0.112, "cells": 6}, "youngs_modulus_gpa": {"mean": 84.403, "standard_error": 3.928, "cells": 6}, "refractive_index": {"mean": 2.172, "standard_error": 0.011, "cells": 4}, "static_dielectric_constant": {"mean": 21.582, "standard_error": 0.568, "cells": 4}, "tauc_gap_ev": {"mean": 4.289, "standard_error": 0.009, "cells": 4}, "mean_coordination": {"mean": 5.526, "standard_error": 0.082, "cells": 6}, "mean_bond_length_angstrom": {"mean": 1.94, "standard_error": 0.005, "cells": 6}, "formation_energy_ev_per_atom": {"mean": -3.011, "standard_error": 0.003, "cells": 6}, "reuss_lower_bound_on_youngs_modulus_gpa": 71.039, "neighbours": {"Nb": {"O": {"number": 5.568, "median_distance_angstrom": 1.943}}, "O": {"Nb": {"number": 0.581, "median_distance_angstrom": 1.943}, "Ta": {"number": 1.336, "median_distance_angstrom": 1.952}, "Ti": {"number": 0.374, "median_distance_angstrom": 1.892}}, "Ta": {"O": {"number": 5.64, "median_distance_angstrom": 1.952}}, "Ti": {"O": {"number": 5.097, "median_distance_angstrom": 1.892}}}, "spectrum": {"note": "Near and below the gap it includes the defect states that so fast a quench leaves.", "photon_energy_ev": [3.3, 3.8, 4.3, 4.8, 5.3, 5.8, 6.3, 6.8, 7.3], "epsilon_2": [0.0, 0.0, 0.031, 0.903, 3.125, 5.097, 5.637, 5.733, 5.323]}, "notes_on_the_results": {"remarks": ["HSE06's highest filled and lowest empty levels at Γ, which may be a defect's, lie 4.42, 4.31, 4.29, 4.33 eV apart in the cells. It puts the six levels on each side of the gap 1.11 eV further apart, on average, than r²SCAN does.", "Tauc's line is fitted to the cells' mean r²SCAN spectrum of independent electrons, raised by that much, where α is 30,000 to 200,000 cm⁻¹. α first reaches 10,000 cm⁻¹ at 4.45 eV and 100,000 cm⁻¹ at 4.90 eV.", "The cells' own indices are 2.155, 2.166, 2.203, 2.164, and those cells' mean density is 6.157 g/cm³."]}, "run_times": ["melt and quench on the learned potential PET-MAD-S 1.6 (with VASP's single points, to correct its pressure), 6 runs (99 to 102 atoms): 5,279 to 7,673 s each on 4 vCPUs (AMD EPYC, Intel Xeon).", "r²SCAN+rVV10 relaxation in VASP, 6 runs (99 to 102 atoms): 661 to 2,854 s each on 16 vCPUs (AMD EPYC, Intel Xeon).", "r²SCAN response to a field in VASP, 4 runs (99 to 102 atoms): 1,541 to 3,565 s each on 16 vCPUs (AMD EPYC, Intel Xeon).", "r²SCAN response to a field in VASP (again, by damped steps, as the Born charges had missed their sum rule), 2 runs (99 atoms): 5,149 to 5,760 s each on 16 vCPUs (AMD EPYC).", "r²SCAN+rVV10 force constants in VASP, 4 runs (99 to 102 atoms): 841 to 1,214 s each on 16 vCPUs (AMD EPYC, Intel Xeon).", "r²SCAN+rVV10 elastic constants in VASP, 6 runs (99 to 102 atoms): 1,514 to 1,908 s each on 16 vCPUs (AMD EPYC).", "HSE06 levels in VASP, 4 runs (99 to 102 atoms): 277 to 630 s each on 16 vCPUs (AMD EPYC, Intel Xeon).", "r²SCAN optical spectrum in VASP, 4 runs (99 to 102 atoms): 942 to 1,025 s each on 16 vCPUs (AMD EPYC)."]}